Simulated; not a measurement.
{"formula": "NiS", "space_group": "P6_3/mmc", "property": "relaxed structure and ground state", "method": {"name": "vdW-DF2", "program": "VASP 6.6.1", "in_general": "The crystal is relaxed with density functional theory in VASP, a plane-wave PAW code, using vdW-DF2, a nonlocal van der Waals functional, with spin. DFT starts from a learned potential's guess (PET-MAD or PET-OMat) where that lies near the starting structure, and from the starting structure too where the guess goes far. A few collinear magnetic orders are tried wherever a moment survives, and the relaxation keeps the starting symmetry unless such an order lowers it. All this is at 0 K, for perfectly ordered crystals, without zero-point energy, spin–orbit coupling or a Hubbard U. VASP gives the energies, forces and stresses, and our own optimiser moves the atoms and the cell, with the stress corrected for the finite cutoff.", "caveats": ["This functional's exchange is a GGA's, which makes a magnetic insulator's gap far too narrow, or closes it. In our test rev-vdW-DF2 gave NiCl₂ 1.0 eV, where HSE06 gave 4.2.", "The ground state's runs didn't search the filling of the open d or f shell, so a state of lower energy, perhaps with a gap, may have been missed."]}, "notes": ["This functional's exchange is a GGA's, which makes a magnetic insulator's gap far too narrow, or closes it. In our test rev-vdW-DF2 gave NiCl₂ 1.0 eV, where HSE06 gave 4.2."], "structure": {"cell": {"a": 3.589, "c": 5.541}, "sites": [["Ni", "2a", 0, 0, 0], ["S", "2c", "1/3", "2/3", 0.25]], "relaxed_in": "vdW-DF2", "starting_structure": "a measured one from the Crystallography Open Database", "before_relaxation": {"space_group": "P6_3/mmc", "cell": {"a": 3.439, "c": 5.351}, "sites": [["Ni", "2a", 0, 0, 0], ["S", "2c", "1/3", "2/3", 0.25]]}}, "values": {"volume_Å3_per_atom": 15.45, "density_g_per_cm3": 4.88, "formation_energy_eV_per_atom": -0.279, "band_gap_eV": 0.0, "magnetic_order": "antiferromagnetic", "net_spin_moment_μB_per_formula_unit": 0.0, "largest_atomic_spin_moment_μB": 0.89}, "measured": ["Measured at 300 K: a = 3.439 Å and c = 5.351 Å (Trahan et al., Physical Review B, 1970; COD 9009240). The relaxed volume is 12.8% larger."], "notes_on_the_results": {"notes": ["Relaxed NiS: space group P6_3/mmc, 4 atoms in the primitive cell, 15.45 Å³ per atom, 4.88 g/cm³", "Neighbours: Ni has 6 S at 2.49 Å and 2 Ni at 2.77 Å [NiS₆ octahedron]. S has 6 Ni at 2.49 Å.", "Formation energy: −0.279 eV per atom, from ferromagnetic fcc Ni (space group Fm-3m) and orthorhombic S₈ (space group Fddd).", "Magnetism: antiferromagnetic, with no net moment. Spins are opposed in all of the Ni–Ni pairs at 2.77 Å and in none at 3.59 Å. The spins form alternating (001) layers, 2.8 Å apart. The moments within atomic spheres, whose radii are about 0.4 of each atom's shortest bond and so grow with it, are Ni ±0.89 μB.", "This is the lowest state found from 14 collinear starts. On one structure close to the final one, rougher runs with fewer k-points give the states these energies in meV per Ni, by the share of Ni–Ni pairs that are opposed: this order (all at 2.77 Å, none at 3.59 Å and all at 4.53 Å), −56; none at 2.77 Å, 2/3 at 3.59 Å and 2/3 at 4.53 Å (0.5 μB on Ni), −1.5; no moments, 0; half at 2.77 Å, none at 3.59 Å and half at 4.53 Å (0.3 μB on Ni), +1.3. With each relaxed and with the full k-points, this state lies 48 meV per Ni below the state without moments.", "Band gap (vdW-DF2): none, as the valence and conduction bands overlap, by at least 0.17 eV. The density of states at the Fermi level, averaged over about 0.1 eV, is 0.17 per eV per atom."]}, "run_times": {"this_calculation": ["VASP, vdW-DF2 single point, 17 runs (light settings): from 21 s (4 atoms, 486 k-points) to 5.1 min (8 atoms, 300 k-points, spin-polarised) on 16 vCPUs, summing to 28 min.", "The learned potential PET-OMat, finite-difference Hessian to precondition DFT's relaxation, 5 runs (4 atoms): 10 to 12 s each on 4 vCPUs (AMD EPYC), summing to 54 s.", "VASP, vdW-DF2 relaxation, 5 runs (4 atoms): from 73 s (486 k-points, 3 steps) to 4.5 min (2,250 k-points, spin-polarised, 3 steps) on 16 vCPUs, summing to 12 min.", "VASP, vdW-DF2 single point with band energies (4 atoms, 2,250 k-points, bands at 1,086 k-points, spin-polarised): 4.6 min on 16 vCPUs (Intel Xeon).", "Together these used 12 vCPU-hours."]}}